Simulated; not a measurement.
{"subject": "A step of wet etching: the Si–O bond of Si(OH)₃–OGe(OH)₃, attacked in water by F⁻ with NH₄⁺, with 3 further water molecules", "context": "The cluster is a free molecule that stands for one site of SiGe's oxide, with no lattice to hold it. The etchant is met in ammonium fluoride. Clusters and etchants are crossed systematically, so this needn't be a workable etch, and one step's rate isn't a film's etch rate.", "cluster_smiles": "[OH][Ge]([OH])([OH])[O:2][Si:1](O)(O)O", "etchant_smiles": "[F-:3].[NH4+]", "numbered_atoms": "1 is the centre, 2 leaves it, and 3 or an atom like it attacks. Protons on N, O, S and halogens are free to move, so the names are of the starting forms.", "total_charge": 0, "method": {"search": "A learned potential (OrbMol-v2), with a correction for the solvent that we fitted to DFT, searched at random for the complexes, intermediates and saddles, with protons passing directly or by way of the other molecules. It kept only paths on which the named etchant breaks the named bond, though a water may bind the centre too, and which leave the cluster's other bonds whole. So an attack by another of the molecules, on another bond or on a capping group may be faster. Most of that search ran on a quicker network that we taught to copy the potential, which then refined the lowest. All structures are closed shells, so no path by way of radicals, or of the solid's own electrons and holes, was searched.", "structures_and_vibrations": "B3LYP-D4 in PySCF, in a C-PCM continuum of water with SMD's radii (but at least 2 Å for metals), then converged the lowest candidates, followed each saddle downhill to both its ends by relaxations in short steps, and gave the vibrations, by differences of its forces. Its basis is def2-SVP on H to F, and def2-TZVP on heavier atoms without the main groups' f functions, with diffuse functions on N, chalcogens and halogens. Every structure, vibration and energy here is from DFT or beyond. ", "energies": "Final energies are single points by PySCF, in the def2-TZVPD basis with density fitting, in SMD's continuum of water at 25 °C, with SMD18's radii for Br and I and at least 2 Å for each metal. Elements past Kr have def2's scalar-relativistic core potentials, and there is no other relativity, no spin–orbit coupling and no counterpoise correction. The second continuum is C-PCM, with 1.2 times the van der Waals radii (1.32 Å for H, and at least 2.4 Å for metals) and no surface tensions. The values in a vacuum are on the same structures. There most ions with two or more negative charges don't bind their last electrons, which only the basis holds in. CCSD(T) is a composite estimate of its basis limit in a vacuum, with ωB97M-V's solvation energy added: Hartree–Fock in quadruple zeta, MP2's correlation extrapolated from triple and quadruple zeta (both by PySCF), and Psi4's DLPNO-CCSD(T) less its local MP2 in triple zeta, with its normal cut-offs, but for a tight one on pairs and looser ones on triples. The bases are jun-cc-pV(n+d)Z for H, B to F and Al to Cl, cc-pwCVnZ for the d block, and aug-cc-pwCVnZ less its highest diffuse shell for the heavier p block, with core potentials from Cu on. The d block's outer cores and the heavier p block's d shells are correlated, and other cores are frozen. On 14 small reactions of ours, the local approximation was 0.014 eV (0.6% of their mean size) from canonical CCSD(T) on average, and at most 0.04 eV (3%), and bound every complex a little too weakly.", "charges_and_bond_orders": "Charges, Wiberg's bond orders (both in intrinsic atomic orbitals) and frontier levels are ωB97M-V's in SMD. Atoms are numbered by their lines in that point's own structure, and angles are in degrees.", "free_energies": "A free energy adds to each method's energy the zero-point and thermal terms of a rigid rotor and harmonic oscillator, with Grimme's free-rotor entropy for soft modes, at 1 mol/L. Each state is the lowest arrangement that was found for it, with no symmetry number or entropy of conformers, so values are for one bond. Changes of conformer and of hydrogen bonds, the moves of protons away from an intermediate's centre or within the reactants' and products' complexes, and a metal's uptake of water are all taken to be fast.", "barriers_and_rates": "The barrier is the largest rise in free energy along the path, from the separate reactants, their complex, or any intermediate that is reached before that rise's top. B3LYP-D4, with estimated thermal terms, judges which minima off the path are so reached. But where such a minimum seemed deep enough to raise the barrier, and its way in lay within about 30 kJ/mol of that top, ωB97M-V at 25 °C settles it for all methods. Every method's barrier is along the path that is lowest by ωB97M-V, which needn't be its own lowest. Rates are Eyring's, with no tunnelling or recrossing. The continuum is that of pure water at 25 °C at every temperature, which is a rough stand-in for a hot or concentrated bath, and its own entropy is counted in the energy. Bringing molecules together costs a gas's entropy here, so a barrier from the separate reactants probably grows too fast with temperature, by roughly 15 kJ/mol in 100 K, and these rates give no reliable activation energy."}, "known_errors": "These calculations missed their check against measurements, in every method. On 31 measured rates of molecules in water, ωB97M-V's barriers are 13 kJ/mol (17%) off on average, which is over a hundredfold in rate. It orders 49 of 53 clearly different pairs of molecules' rates rightly, but its differences are about as far off as the measured ones are large. Against 19 etch rates of Si, Ge and their compounds, each taken as one site's barrier, it's 27 kJ/mol (30%) off, and orders only 16 of 21 clear pairs rightly, so it doesn't predict selectivities. Its 22 activation energies are 30 kJ/mol (51%) too low on average. No molecule tested an oxidation, fluoride's attack on Si, or any bond of Si or Ge but Si–O, and nothing tested HfO₂, ZrO₂, a low-k film or any III–V compound but AlN. For Si–O bonds, ωB97M-V's barriers are 13 kJ/mol (19%) too high on average for four methylsiloxanes with H₃O⁺ and OH⁻, but 30 (30%) too low against six etch rates of silica. In our own tests, three new searches in place of the one, with an earlier and less thorough way of following them up, moved 102 barriers by 4 kJ/mol (6%) on average, 13 of them by over 10, and by at most 26. Converging and vibrating the structures again in a triple-zeta basis on every atom moved 21 smaller cases' barriers by 1.2 kJ/mol (1.4%) on average, and by at most 4. The forces leave out the grid's response. Adding it, on a finer grid, moved 34 structures' free energies by 0.3 kJ/mol on average (0.4% of a typical barrier), and by at most 3.", "separate_reactants": {"about": "The zero of every level is the cluster alone at 1 mol/L, and the etchant together with its waters at 1 mol/L, each in the continuum. That leaves out the coming together of F⁻ and NH₄⁺ from a dilute bath, whose free energy is −6 kJ/mol by ωB97M-V at 1 mol/L, from three waters round each. The etchant's waters are arranged as in a further search, for forms with fewer hydrogen bonds, whose softer vibrations lower the free energy. ", "cluster": {"centre": "Si2", "centre's_charge": 1.96, "centre's_neighbours": [{"atoms": "Si2–O5", "group": "O(Ge), which leaves", "length_ang": 1.628, "bond_order": 0.73, "charge": -0.99, "hydrogen_bonds_accepted": 0}, {"atoms": "Si2–O1", "group": "OH", "length_ang": 1.63, "bond_order": 0.76, "charge": -0.91, "hydrogen_bonds_accepted": 0, "angle_from_the_leaving_atom": 112}, {"atoms": "Si2–O3", "group": "OH", "length_ang": 1.63, "bond_order": 0.76, "charge": -0.91, "hydrogen_bonds_accepted": 0, "angle_from_the_leaving_atom": 112}, {"atoms": "Si2–O4", "group": "OH", "length_ang": 1.644, "bond_order": 0.72, "charge": -0.9, "hydrogen_bonds_accepted": 1, "angle_from_the_leaving_atom": 104}], "highest_filled_eV": -11.468, "lowest_empty_eV": 0.37}, "etchant_with_its_waters": {"molecules": "F⁻ + NH₄⁺ + 3 H₂O", "highest_filled_eV": -11.274, "imaginary_modes_counted_as_real_per_cm": ["50i", "33i", "23i", "15i"]}}, "mechanism": "associative: the centre takes a new group, and the bond breaks afterwards", "lowest_path_found": [{"point": "the reactants' complex", "molecules": "GeSiH₆O₇ + F⁻ + NH₄⁺ + 3 H₂O", "free_energy_at_25_C_kJ_per_mol": {"ωB97M-V": 14.1, "PBE0-D3(BJ)": 3.6, "r²SCAN-D4": 2.8, "LC-ωPBE-D3(BJ)": 18.2, "ωB97M-V in C-PCM": 3.0}, "energy_without_thermal_terms_by_ωB97M-V_kJ_per_mol": -79.3, "centre": "Si6", "centre's_charge": 1.94, "centre's_neighbours": [{"atoms": "Si6–O5", "group": "O(Ge), which leaves", "length_ang": 1.636, "bond_order": 0.72, "charge": -0.98, "hydrogen_bonds_accepted": 0}, {"atoms": "Si6–O7", "group": "OH", "length_ang": 1.637, "bond_order": 0.75, "charge": -0.91, "hydrogen_bonds_accepted": 0, "angle_from_the_leaving_atom": 110}, {"atoms": "Si6–O8", "group": "OH", "length_ang": 1.64, "bond_order": 0.73, "charge": -0.91, "hydrogen_bonds_accepted": 1, "angle_from_the_leaving_atom": 110}, {"atoms": "Si6–O9", "group": "OH", "length_ang": 1.622, "bond_order": 0.78, "charge": -0.95, "hydrogen_bonds_accepted": 0, "angle_from_the_leaving_atom": 112}]}, {"point": "saddle 1", "what": "Between the two ends of its descents, Si6–F10 forms.", "unstable_mode_per_cm": "164i", "that_mode_mostly_changes": ["Si6–F10"], "free_energy_at_25_C_kJ_per_mol": {"ωB97M-V": 43.3, "PBE0-D3(BJ)": 43.3, "r²SCAN-D4": 36.3, "LC-ωPBE-D3(BJ)": 51.9, "ωB97M-V in C-PCM": 37.8}, "energy_without_thermal_terms_by_ωB97M-V_kJ_per_mol": -52.5, "centre": "Si6", "centre's_charge": 1.9, "centre's_neighbours": [{"atoms": "Si6–O5", "group": "O(Ge), which leaves", "length_ang": 1.645, "bond_order": 0.7, "charge": -0.98, "hydrogen_bonds_accepted": 0}, {"atoms": "Si6–O7", "group": "OH", "length_ang": 1.653, "bond_order": 0.74, "charge": -0.91, "hydrogen_bonds_accepted": 0, "angle_from_the_leaving_atom": 116}, {"atoms": "Si6–O8", "group": "OH", "length_ang": 1.696, "bond_order": 0.62, "charge": -0.9, "hydrogen_bonds_accepted": 1, "angle_from_the_leaving_atom": 98}, {"atoms": "Si6–O9", "group": "OH", "length_ang": 1.655, "bond_order": 0.73, "charge": -0.92, "hydrogen_bonds_accepted": 0, "angle_from_the_leaving_atom": 118}, {"atoms": "Si6–F10", "group": "F", "length_ang": 2.155, "bond_order": 0.23, "charge": -0.66, "hydrogen_bonds_accepted": 2, "angle_from_the_leaving_atom": 85}]}, {"point": "intermediate 1", "what": "an adduct", "molecules": "GeSiH₆O₇F⁻ + NH₄⁺ + 3 H₂O", "free_energy_at_25_C_kJ_per_mol": {"ωB97M-V": 19.3, "PBE0-D3(BJ)": 20.2, "r²SCAN-D4": 13.3, "LC-ωPBE-D3(BJ)": 25.6, "ωB97M-V in C-PCM": 7.1}, "energy_without_thermal_terms_by_ωB97M-V_kJ_per_mol": -78.3, "centre": "Si6", "centre's_charge": 1.91, "centre's_neighbours": [{"atoms": "Si6–O5", "group": "O(Ge), which leaves", "length_ang": 1.736, "bond_order": 0.54, "charge": -0.98, "hydrogen_bonds_accepted": 1}, {"atoms": "Si6–O7", "group": "OH", "length_ang": 1.687, "bond_order": 0.67, "charge": -0.89, "hydrogen_bonds_accepted": 1, "angle_from_the_leaving_atom": 92}, {"atoms": "Si6–O8", "group": "OH", "length_ang": 1.688, "bond_order": 0.67, "charge": -0.88, "hydrogen_bonds_accepted": 1, "angle_from_the_leaving_atom": 90}, {"atoms": "Si6–O9", "group": "OH", "length_ang": 1.69, "bond_order": 0.67, "charge": -0.89, "hydrogen_bonds_accepted": 1, "angle_from_the_leaving_atom": 89}, {"atoms": "Si6–F10", "group": "F", "length_ang": 1.746, "bond_order": 0.48, "charge": -0.66, "hydrogen_bonds_accepted": 0, "angle_from_the_leaving_atom": 178}]}, {"point": "saddle 2", "what": "Between the two ends of its descents, Si6–O5 breaks.", "unstable_mode_per_cm": "89i", "that_mode_mostly_changes": ["O5–Si6"], "free_energy_at_25_C_kJ_per_mol": {"ωB97M-V": 53.6, "PBE0-D3(BJ)": 50.3, "r²SCAN-D4": 43.1, "LC-ωPBE-D3(BJ)": 61.5, "ωB97M-V in C-PCM": 51.4}, "energy_without_thermal_terms_by_ωB97M-V_kJ_per_mol": -32.1, "centre": "Si6", "centre's_charge": 1.94, "centre's_neighbours": [{"atoms": "Si6–O5", "group": "O(Ge), which leaves", "length_ang": 2.346, "bond_order": 0.21, "charge": -0.97, "hydrogen_bonds_accepted": 2}, {"atoms": "Si6–O7", "group": "OH", "length_ang": 1.649, "bond_order": 0.73, "charge": -0.91, "hydrogen_bonds_accepted": 0, "angle_from_the_leaving_atom": 82}, {"atoms": "Si6–O8", "group": "OH", "length_ang": 1.645, "bond_order": 0.74, "charge": -0.91, "hydrogen_bonds_accepted": 0, "angle_from_the_leaving_atom": 82}, {"atoms": "Si6–O9", "group": "OH", "length_ang": 1.637, "bond_order": 0.76, "charge": -0.92, "hydrogen_bonds_accepted": 0, "angle_from_the_leaving_atom": 87}, {"atoms": "Si6–F10", "group": "F", "length_ang": 1.643, "bond_order": 0.56, "charge": -0.63, "hydrogen_bonds_accepted": 0, "angle_from_the_leaving_atom": 176}]}, {"point": "the products' complex", "molecules": "GeH₄O₄ + SiH₂O₃F⁻ + NH₄⁺ + 3 H₂O", "free_energy_at_25_C_kJ_per_mol": {"ωB97M-V": 27.4, "PBE0-D3(BJ)": 16.0, "r²SCAN-D4": 11.1, "LC-ωPBE-D3(BJ)": 33.0, "ωB97M-V in C-PCM": 19.4}, "energy_without_thermal_terms_by_ωB97M-V_kJ_per_mol": -60.6, "centre": "Si6", "centre's_charge": 1.94, "centre's_neighbours": [{"atoms": "Si6–O5", "group": "OH(Ge), which leaves", "length_ang": 3.564, "bond_order": 0, "charge": -0.87, "hydrogen_bonds_accepted": 1}, {"atoms": "Si6–O7", "group": "O", "length_ang": 1.592, "bond_order": 0.9, "charge": -1.04, "hydrogen_bonds_accepted": 3}, {"atoms": "Si6–O8", "group": "OH", "length_ang": 1.641, "bond_order": 0.74, "charge": -0.94, "hydrogen_bonds_accepted": 0}, {"atoms": "Si6–O9", "group": "OH", "length_ang": 1.641, "bond_order": 0.74, "charge": -0.94, "hydrogen_bonds_accepted": 0}, {"atoms": "Si6–F10", "group": "F", "length_ang": 1.621, "bond_order": 0.6, "charge": -0.6, "hydrogen_bonds_accepted": 0}], "imaginary_modes_counted_as_real_per_cm": ["35i"]}], "barrier": {"at_25_C_kJ_per_mol": {"ωB97M-V": 53.6, "PBE0-D3(BJ)": 50.3, "r²SCAN-D4": 43.1, "LC-ωPBE-D3(BJ)": 61.5, "ωB97M-V in C-PCM": 51.4}, "range_over_the_methods_kJ_per_mol": 18.4, "that_range_as_percent_of_ωB97M-V's_barrier": 34, "by_ωB97M-V_it_runs": "from the separate reactants to saddle 2", "its_parts_by_ωB97M-V_kJ_per_mol": {"energy_in_a_vacuum": -86.2, "the_continuum": 54.1, "zero_point_energy": 17.1, "thermal_enthalpy": -8.1, "minus_T_times_entropy": 76.6}, "the_same_rise_by_the_structures'_B3LYP-D4_kJ_per_mol": 52.1}, "rates": [{"celsius": 25, "barrier_by_ωB97M-V_kJ_per_mol": 53.6, "log10_of_the_rate_per_second_with_1_mol_per_L_of_etchant_with_its_parts_together": {"ωB97M-V": 3.4, "PBE0-D3(BJ)": 4.0, "r²SCAN-D4": 5.2, "LC-ωPBE-D3(BJ)": 2.0, "ωB97M-V in C-PCM": 3.8}}, {"celsius": 80, "barrier_by_ωB97M-V_kJ_per_mol": 66.9, "log10_of_the_rate_per_second_with_1_mol_per_L_of_etchant_with_its_parts_together": {"ωB97M-V": 3.0, "PBE0-D3(BJ)": 3.5, "r²SCAN-D4": 4.5, "LC-ωPBE-D3(BJ)": 1.8, "ωB97M-V in C-PCM": 3.3}}], "net_reaction": {"about": "That bond's reaction with the neutral reagent, between separate molecules in the continuum with no explicit water, each at 1 mol/L but for water, which is pure. Against eight measured equilibria, ωB97M-V's net reactions are 28 kJ/mol (109%) too favourable for the four in which HF replaces a borate's OH, and 6 (47%) off on average for the rest. Against the NBS tables (Wagman et al., J. Phys. Chem. Ref. Data 11, Suppl. 2, 1982), ωB97M-V in SMD hydrates a lone HF 14 kJ/mol (43%) too weakly, and a water 4 kJ/mol (16%) too strongly, which by itself makes the side with HF too high.", "smiles": "F + O[Si](O)(O)[O][Ge]([OH])([OH])[OH] >> O[Si](O)(O)F + [OH][Ge]([OH])([OH])[OH]", "free_energy_at_25_C_kJ_per_mol": {"ωB97M-V": -38.8, "PBE0-D3(BJ)": -37.1, "r²SCAN-D4": -41.7, "LC-ωPBE-D3(BJ)": -36.3, "CCSD(T)": -39.4, "ωB97M-V in C-PCM": -31.8}, "energy_without_thermal_terms_by_ωB97M-V_kJ_per_mol": -24.8}, "other_saddles_or_held_points": {"about": "These are the structures' own B3LYP-D4 energies, with no thermal terms, above the reactants' complex. None is on the paths above.", "list": [{"between": ["intermediate 1", "an adduct"], "is_a_saddle": true, "energy_kJ_per_mol": 77.6, "changing_bonds_ang": ["O–H 1.25", "O–H 1.17"]}, {"between": ["the products' complex", "an adduct"], "is_a_saddle": true, "energy_kJ_per_mol": 84.1, "changing_bonds_ang": ["O–Si 2.20"]}]}, "starts_in_the_search": 10126, "series": ["Si(OH)₃ bound to a glass's dopant through O, in which what changes is the group that leaves", "Si(OH)₃–OGe(OH)₃ with each etchant"], "structures_ang": {"the separate cluster": ["O -1.145 -2.128 1.413", "Si -1.057 -1.070 0.176", "O -1.790 -1.889 -1.027", "O -1.764 0.378 0.505", "O 0.479 -0.674 -0.190", "Ge 1.446 0.813 -0.302", "O 2.186 0.956 -1.899", "O 0.400 2.188 0.100", "O 2.875 0.705 0.730", "H -0.761 -1.883 2.269", "H -1.854 -1.479 -1.903", "H -2.700 0.430 0.749", "H 1.532 1.091 -2.604", "H -0.502 1.864 0.307", "H 2.654 0.698 1.676"], "the reactants' complex": ["O 3.539 -0.551 2.256", "Ge 2.185 -0.695 1.124", "O 2.145 0.583 -0.102", "O 2.279 -2.269 0.326", "O 0.765 -0.606 2.173", "Si -0.814 -0.182 2.124", "O -1.559 -0.624 3.513", "O -1.543 -0.920 0.853", "O -0.997 1.429 2.076", "F 0.619 2.535 0.454", "N -0.916 2.019 -1.683", "O 0.862 -0.128 -2.410", "O -3.217 0.684 -0.647", "O -0.123 -2.224 -1.015", "H 4.403 -0.561 1.813", "H 1.583 1.387 0.159", "H 1.456 -2.424 -0.200", "H -1.748 -1.563 3.656", "H -1.020 -1.434 0.180", "H -0.376 1.928 1.459", "H -1.812 1.590 -1.363", "H 1.445 -0.240 -3.176", "H -0.359 1.301 -2.183", "H -0.351 2.330 -0.850", "H -1.108 2.810 -2.303", "H 1.448 0.123 -1.652", "H -2.695 0.047 -0.105", "H -3.693 0.137 -1.290", "H -0.554 -2.938 -1.509", "H 0.157 -1.544 -1.679"], "saddle 1": ["O -0.744 1.470 -1.974", "Ge -1.472 0.604 -0.587", "O -1.617 1.645 0.834", "O -3.078 0.077 -1.080", "O -0.347 -0.720 -0.298", "Si 0.058 -1.726 0.939", "O 1.333 -2.739 0.657", "O -1.182 -2.864 0.728", "O -0.324 -1.268 2.483", "F 1.670 -0.336 1.276", "N 2.673 0.310 -1.106", "O -3.742 -2.158 0.240", "O 1.480 2.874 -1.193", "O 0.936 2.217 1.501", "H -1.401 1.983 -2.474", "H -0.710 1.915 1.155", "H -3.374 -0.748 -0.599", "H 2.193 -2.316 0.800", "H -1.158 -3.624 1.326", "H 0.297 -0.619 2.848", "H 2.251 -0.279 -1.831", "H 2.330 0.006 -0.158", "H 3.693 0.229 -1.162", "H 2.384 1.300 -1.255", "H -2.819 -2.474 0.428", "H -4.124 -2.826 -0.349", "H 1.692 3.677 -1.692", "H 0.639 2.520 -1.568", "H 1.212 2.590 0.637", "H 1.253 1.281 1.473"], "intermediate 1": ["O -2.383 0.862 0.815", "Ge -1.574 0.391 -0.697", "O -2.249 -1.140 -1.286", "O -1.848 1.731 -1.832", "O 0.135 0.179 -0.367", "Si 1.635 0.685 -1.080", "O 0.847 1.641 -2.226", "O 1.995 -0.925 -1.441", "O 2.083 1.344 0.410", "F 3.176 1.170 -1.743", "N 0.077 1.712 2.305", "O -2.243 -1.250 2.496", "O -0.070 -2.689 -1.832", "O 0.342 -1.606 1.677", "H -2.449 0.082 1.433", "H -1.501 -1.751 -1.529", "H -0.957 1.942 -2.199", "H 1.438 2.106 -2.835", "H 2.847 -1.054 -1.881", "H 2.956 1.762 0.425", "H 0.336 -0.978 0.910", "H -0.834 1.546 1.838", "H 0.195 1.023 3.055", "H 0.095 2.654 2.710", "H -2.783 -2.007 2.222", "H 0.855 1.603 1.605", "H -0.011 -3.005 -2.745", "H 0.693 -2.068 -1.722", "H -1.315 -1.483 2.232", "H 0.511 -2.475 1.284"], "saddle 2": ["O 2.427 0.745 1.514", "Ge 1.494 -0.286 0.392", "O 1.064 -1.630 1.475", "O 2.535 -0.822 -0.978", "O 0.161 0.481 -0.411", "Si 0.421 2.164 -2.024", "O 0.643 3.091 -0.678", "O -1.113 1.710 -2.410", "O 1.675 1.287 -2.604", "F 0.522 3.393 -3.110", "N -1.916 0.928 1.263", "O -0.443 -3.429 0.146", "O -0.836 -0.724 3.310", "O -1.377 -1.443 -1.473", "H 2.678 1.590 1.106", "H 0.531 -2.333 1.009", "H 3.462 -0.974 -0.735", "H 0.531 2.601 0.150", "H -1.471 0.949 -1.932", "H 1.999 0.496 -2.123", "H -2.013 1.913 1.529", "H -1.122 0.810 0.562", "H -1.676 0.354 2.102", "H -2.798 0.602 0.858", "H -0.864 -2.784 -0.479", "H -1.170 -3.768 0.690", "H -1.362 -1.481 3.609", "H -0.141 -1.109 2.726", "H -0.765 -0.747 -1.101", "H -1.076 -1.584 -2.383"], "the products' complex": ["O 1.314 -2.093 0.132", "Ge 1.407 -0.934 1.484", "O 2.961 -0.105 1.358", "O 1.259 -1.736 3.060", "O 0.028 0.187 1.459", "Si -0.347 0.272 -2.085", "O 0.088 1.290 -0.941", "O -1.878 -0.290 -1.910", "O 0.733 -0.943 -2.310", "F -0.390 0.980 -3.542", "N -1.277 3.414 -0.184", "O -0.996 -3.470 0.247", "O 2.672 1.785 -0.539", "O -2.289 -1.089 0.693", "H 0.495 -2.663 0.194", "H 2.930 0.594 0.643", "H 1.884 -2.473 3.161", "H 0.030 0.684 0.582", "H -2.135 -0.567 -0.998", "H 1.034 -1.392 -1.483", "H -0.724 2.544 -0.521", "H -0.629 4.143 0.136", "H -1.847 3.790 -0.948", "H -1.894 3.156 0.594", "H -1.056 -4.067 1.008", "H -1.583 -2.708 0.468", "H 3.148 1.584 -1.359", "H 1.706 1.624 -0.751", "H -3.091 -0.909 1.206", "H -1.552 -0.611 1.145"]}, "run_times": ["search by a learned potential (OrbMol-v2) plus a model of solvation (30 atoms): 1,052 s on 32 vCPUs (AMD EPYC).", "convergence of saddles, with the descents to their ends, by B3LYP-D4 in C-PCM water, in PySCF, 4 runs (30 atoms): 843 to 2,225 s each on 16 vCPUs (AMD EPYC).", "relaxation of the lowest candidates by B3LYP-D4 in C-PCM water, in PySCF, 3 runs (30 atoms): 478 to 747 s each on 16 vCPUs (AMD EPYC, Intel Xeon).", "vibrations by B3LYP-D4 in C-PCM water, in PySCF, 5 runs (30 atoms): 725 to 1,221 s each on 32 vCPUs (AMD EPYC, Intel Xeon).", "def2-TZVPD single points in PySCF, in four functionals in SMD water, and in ωB97M-V also in C-PCM and a vacuum, 7 runs (30 atoms): 799 to 1,217 s each on 8 vCPUs (AMD EPYC, Intel Xeon).", "search by a learned potential (OrbMol-v2) plus a model of solvation, 2 runs (15 atoms): 124 to 397 s each on 16 vCPUs (AMD EPYC).", "relaxation of the lowest candidates by B3LYP-D4 in C-PCM water, in PySCF (15 atoms): 271 s on 8 vCPUs (AMD EPYC).", "vibrations by B3LYP-D4 in C-PCM water, in PySCF (15 atoms): 193 s on 16 vCPUs (AMD EPYC).", "relaxation of the lowest candidates by B3LYP-D4 in C-PCM water, in PySCF, 4 runs (2 to 15 atoms): 12 to 152 s each on 4 vCPUs (AMD EPYC, Intel Xeon).", "vibrations by B3LYP-D4 in C-PCM water, in PySCF, 4 runs (2 to 15 atoms): 7 to 250 s each on 4 vCPUs (AMD EPYC).", "search by a learned potential (OrbMol-v2) plus a model of solvation, 3 runs (2 to 9 atoms): 11 to 198 s each on 4 vCPUs (AMD EPYC, Intel Xeon).", "def2-TZVPD single points in PySCF, in four functionals in SMD water, and in ωB97M-V also in C-PCM and a vacuum, 5 runs (2 to 15 atoms): 11 to 352 s each on 4 vCPUs (AMD EPYC, Intel Xeon)."]}